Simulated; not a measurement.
{"step": "Co(tmeda)Cl2* → CoCl2* + tmeda*", "abbreviations": {"tmeda": "tetramethylethylenediamine, C6H16N2"}, "face": "CoSi(100)", "about": "Part of a network of reactions for the thermal atomic layer deposition of CoSi on itself. The slab was cut from the crystal at rev-vdW-DF2's lattice (a = 4.419 Å), and is 7.5 Å thick, with its lowest 50% of atoms held and Co and Si outermost. In rev-vdW-DF2 it had the lowest surface energy, by only 1 to 3%, of 29 endings of 6 low-index faces that aren't polar, each in its smallest cell, at chemical potentials midway between those of the film's equilibria with its two neighbouring solids. In rev-vdW-DF2's tests of this slab with Cl, CO and an adatom, a finer k-mesh than the energies' moved an energy of adsorption by up to 0.008 eV (0.5%), a wider cell (where the site was the same) by 0.005 eV (0.3%), and more held layers by 0.01 eV (0.7%), where the percentages are of those energies' mean size. The clean slab has no moment in rev-vdW-DF2, but r²SCAN+rVV10 has a magnetic state that is 20 meV an atom lower, which isn't used.", "method": "Plane-wave PAW DFT in our DFT code. rev-vdW-DF2 made the structures and vibrations, from starts that learned potentials proposed, and r²SCAN+rVV10, optB88-vdW and RPBE are single points on those structures. optB88-vdW is close kin to rev-vdW-DF2, so their agreement shows little, and RPBE has no dispersion, so it binds large fragments too weakly. A star marks what is adsorbed. Each fragment is alone in its cell on a clean face, where a film that grows is crowded and rough. Energies are electronic, with no zero-point energy unless they say so. The slab is Co64Si64, with its lowest 64 atoms held, in a cell of 1.56 nm² by 25 Å, with a dipole correction. Its k-mesh is 2×2 shifted for structures and 2×2 shifted for energies, which are extrapolated from a Gaussian smearing of 0.2 eV. Each energy had a search for lower electronic states. rev-vdW-DF2's also tested for a magnet, and the other methods have spin only where it found one. Wavenumbers are with the slab held still, so by the reduced mass the stretch of a bond to one of its atoms is too low, by up to about half where that atom is much the lighter. Reactants and products are each at their lowest found, and apart, from runs that aren't among those timed here. For a metal complex that any cycle doses, a whole silane, H2, O2, O3 and N2O, that is only among the forms in which it lands from the gas. Free molecules and solids were relaxed in rev-vdW-DF2 too, in cells and meshes of their own, and each method has one cutoff for them and the slab. Atoms count as bonded within 1.22 times the sum of their covalent radii plus 0.1 Å, and hollows of different stacking aren't told apart.", "search": "The learned potential PET-MAD began 32 scans, and refined the lowest. Another learned potential climbed from 32 copies of the lowest tops. A second search began from a low pose of Co(tmeda)Cl2* that DFT had relaxed. DFT tried 5 of the lowest paths, and a lower one may exist. Moves between sites and conformers are taken to be faster than the step. One calculator jumped between all these structures, which is the likely cause of any warning on its trajectory's energy.", "known_errors": ["Against 15 barriers of small molecules on Ru, Rh, Ir and NiAl, derived from measurements (three are those of functionals that match molecular beams, one of them RPBE), the mean absolute error was 0.41 eV (46% of the mean size) in rev-vdW-DF2, 0.50 (55%) in r²SCAN+rVV10, 0.35 (39%) in optB88-vdW and 0.16 (18%) in RPBE. On average rev-vdW-DF2 put the 7 from the gas 0.56 eV (77%) too low, the 5 splittings on the surface 0.29 eV (31%) too low and the 3 recombinations 0.28 eV (22%) too high. In rev-vdW-DF2, 29 differences between them of over 0.2 eV (0.87 on average) were 58% off, and 86% had the right sign. So rev-vdW-DF2 missed our pass mark (0.2 eV and 25%, with differences under 50% off and 85% right in sign). RPBE met it. Trends between faces are barely tested. No measured case had a halogen, a precursor or a large ligand, or was on Mo or a silicide.", "In all 26 whole reactions that were checked against tabulated enthalpies (of metal halides, carbonyls and RuO₄), all four methods put the way from the gaseous precursor to the film too far uphill, by a mean 1.6 to 1.9 eV a molecule (47% to 57% of the mean size). Their spread doesn't show this error, and how it's shared among the steps is unknown.", "A random 162 steps were searched again on PET-MAD alone, about three times as hard and from another seed. In rev-vdW-DF2 its top was over 0.1 eV lower (about 14% of a typical barrier) in 24, and that much higher in 11. Only 10 of the lower ones were converged saddles that lead to the products, and those were at most 0.5 eV lower.", "As a test of the program alone, VASP made r²SCAN+rVV10 single points on the same structures for 1099 steps of smaller fragments without spin. Its barriers differed from our DFT code's by a mean 0.004 eV (0.6% of their mean size), and by at most 0.03."], "outcome": "On the lowest proposed path DFT found no saddle, and its products relaxed straight back to the reactants. The path may rise further, so the barrier is a lower bound for it. The top is no stationary point: DFT relaxed it with its reacting coordinates held where PET-MAD's path was highest, and with springs on any other bond within the adsorbate that was about to part.", "top_above_the_reactants_eV": {"rev-vdW-DF2": 0.11, "r²SCAN+rVV10": 0.16, "optB88-vdW": 0.1, "RPBE": -0.05, "range": "0.21 eV, 200% of their mean size (0.06 eV without RPBE)"}, "top_above_the_free_molecule_eV": {"rev-vdW-DF2": -3.61, "r²SCAN+rVV10": -3.02, "optB88-vdW": -3.56, "RPBE": -1.2, "range": "2.41 eV, 85% of their mean size (0.59 eV without RPBE)", "signs": "agree"}, "reaction_energy_eV": {"rev-vdW-DF2": -0.19, "r²SCAN+rVV10": -0.17, "optB88-vdW": -0.14, "RPBE": -0.18, "range": "0.05 eV, 29% of their mean size (0.05 eV without RPBE)", "signs": "agree"}, "rates": {"about": "By transition-state theory, at kT/h over the highest in free energy of the top and the two sides, with no tunnelling, diffusion or count of equivalent paths. Where two fragments meet, a constant is per site, and is to be multiplied by both coverages. The adsorbate's atoms vibrate harmonically on a rigid slab, with imaginary modes and those under 50 cm⁻¹ raised to that, which understates the entropy of what is loosely bound.", "°C": [200, 300, 400], "forward": {"rev-vdW-DF2_zero_point_change_to_the_top_eV": -0.06, "rev-vdW-DF2_prefactor_over_the_top_at_300_°C_per_s": "8.9e+12", "log10_rate_constant_per_s": {"rev-vdW-DF2": [12.3, 12.5, 12.6], "r²SCAN+rVV10": [11.8, 12.0, 12.2], "optB88-vdW": [12.5, 12.6, 12.7], "RPBE": [13.0, 13.1, 13.1], "range": [1.2, 1.1, 0.9], "range_without_RPBE": [0.7, 0.6, 0.5]}}, "backward": {"rev-vdW-DF2_zero_point_change_to_the_top_eV": -0.04, "rev-vdW-DF2_prefactor_over_the_top_at_300_°C_per_s": "6.2e+12", "log10_rate_constant_per_s": {"rev-vdW-DF2": [10.0, 10.5, 10.9], "r²SCAN+rVV10": [9.7, 10.2, 10.7], "optB88-vdW": [10.7, 11.1, 11.3], "RPBE": [10.7, 11.2, 11.5], "range": [1.0, 1.0, 0.8], "range_without_RPBE": [1.0, 0.9, 0.6]}}, "from_the_gas": {"about": "Of an ideal gas that is trapped at every collision, and then either leaves or takes this step, on 15 sites a nm².", "collisions_per_site_and_s_at_10_Pa": [5100.0, 4700.0, 4300.0], "log10_chance_per_collision": {"rev-vdW-DF2": [0.0, 0.0, 0.0], "r²SCAN+rVV10": [0.0, 0.0, 0.0], "optB88-vdW": [0.0, 0.0, 0.0], "RPBE": [0.0, 0.0, -0.2], "range": [0.0, 0.0, 0.2], "range_without_RPBE": [0.0, 0.0, 0.0]}}}, "in_rev-vdW-DF2": {"apart": {"Co(tmeda)Cl2*": "Co to 2 Co and 2 Si; N to 1 Co; Cl to 1 Co (×2)", "CoCl2*": "Co to 3 Co and 2 Si; Cl to 1 Co (×2)", "tmeda*": "N to 1 Co (×2)"}, "along_the_path": {"before": {"eV_against_the_top_on_the_structures_mesh": -0.11, "parting_Co1–N17_Å": 2.27, "bonded": "Co to 2 Co and 2 Si; N to 1 Co; Cl to 1 Co (×2)"}, "top": {"eV_against_the_top_on_the_structures_mesh": 0.0, "parting_Co1–N17_Å": 2.93, "bonded": "Co to 3 Co and 2 Si; N to 1 Co; Cl to 1 Co (×2)"}}, "at_the_top": {"bonds_to_the_slab_Å": {"Co1–Si(s)": [2.21, 2.22], "Co1–Co(s)": [2.56, 2.63, 2.78], "N6–Co(s)": [2.21], "Cl26–Co(s)": [2.24], "Cl27–Co(s)": [2.28]}, "own_bonds_Å": {"C2–N6": 1.48, "N6–C7": 1.48, "N6–C11": 1.49, "C11–C14": 1.52, "C14–N17": 1.47, "N17–C18": 1.45, "N17–C22": 1.47, "Co1–Cl26": 2.33, "Co1–Cl27": 2.26}, "bader_charge_e": -0.81, "bader_charges_e": {"Co1": 0.13, "C2": 0.28, "N6": -0.92, "C7": 0.29, "C11": 0.29, "C14": 0.32, "N17": -0.94, "C18": 0.33, "C22": 0.31, "Cl26": -0.55, "Cl27": -0.52}, "work_function_eV": {"clean": 4.79, "with_it": 4.19}, "d_band_centre_of_the_bonded_atoms_when_clean_eV": -1.12, "moment_of_the_cell_μB": 0.81, "largest_move_of_a_slab_atom_Å": 0.22, "wavenumbers_cm-1": "6i 76 83 87 96 108 121 135 150 158 166 182 187 197 228 232 259 262 273 281 287 301 325 348 368 392 436 471 496 539 798 820 867 965 993 999 1019 1042 1059 1076 1091 1120 1131 1157 1176 1217 1239 1263 1300 1322 1353 1367 1382 1391 1402 1412 1420 1422 1426 1431 1443 1443 1445 1447 1455 2726 2817 2846 2852 2883 2897 2903 2944 2979 2994 2996 3004 3009 3030 3035 3047", "structure_Å": "Co1 0.00 0.00 1.21; C2 0.68 4.84 2.58; H3 0.81 5.01 3.67; H4 0.85 5.79 2.05; H5 1.41 4.10 2.24; N6 -0.69 4.34 2.31; C7 -1.63 5.36 2.83; H8 -1.43 5.54 3.90; H9 -2.67 5.02 2.71; H10 -1.51 6.30 2.27; C11 -0.82 3.10 3.13; H12 -0.60 3.37 4.18; H13 -0.03 2.42 2.79; C14 -2.16 2.41 3.02; H15 -2.62 2.63 2.04; H16 -2.87 2.77 3.80; N17 -2.01 0.95 3.11; C18 -3.31 0.33 2.94; H19 -4.03 0.62 3.74; H20 -3.21 -0.77 2.93; H21 -3.77 0.66 1.98; C22 -1.44 0.55 4.40; H23 -2.06 0.93 5.25; H24 -1.40 -0.54 4.45; H25 -0.42 0.93 4.50; Cl26 -0.61 -1.98 2.27; Cl27 1.85 0.64 2.34; Co(s) -1.58 0.17 -0.88; Si(s) 0.59 -0.83 -0.76; Si(s) -0.03 1.88 0.05; Co(s) -0.93 -2.36 0.08; Co(s) 2.20 0.67 0.09; Co(s) -0.96 3.97 0.15"}}, "notes": ["Whatever has over nine atoms other than H is in a wider cell than the rest. Each energy is taken against its own cell's clean slab.", "In RPBE the top lies below the reactants or the products, so the barrier is only the rise to the higher of those."], "doubts": ["Some of these results are doubtful; see the notes after them."], "notes_on_the_results": {"doubts": ["Co(tmeda)Cl2* has a moment, but r²SCAN+rVV10 would make the whole slab a magnet. So that method ran without spin, and its energy includes rev-vdW-DF2's change with spin, of -0.00 eV.", "The top has a moment, but r²SCAN+rVV10 would make the whole slab a magnet. So that method ran without spin, and its energy includes rev-vdW-DF2's change with spin, of -0.01 eV."]}, "run_times": ["a search for a fragment's poses with the learned potential PET-MAD (155 atoms): 836 s on 16 vCPUs (AMD EPYC).", "a search for a step's saddles with the learned potential PET-MAD, 2 runs (155 atoms): 2,965 to 4,291 s each on 16 vCPUs (AMD EPYC).", "rev-vdW-DF2 search for a saddle and its ends in our DFT code, with the learned potential PET-MAD choosing the steps, 2 runs (155 atoms): 4,006 to 21,062 s each on 16 vCPUs (AMD EPYC).", "rev-vdW-DF2 relaxation of a slab in our DFT code (128 atoms): 64 s on 16 vCPUs (AMD EPYC).", "rev-vdW-DF2 single point on a slab in our DFT code, with a search for lower electronic states, 4 runs (128 to 155 atoms): 51 to 1,913 s each on 16 vCPUs (AMD EPYC).", "r²SCAN+rVV10 single point on a slab in our DFT code, with a search for lower electronic states, 2 runs (128 to 155 atoms): 196 to 561 s each on 16 vCPUs (AMD EPYC, Intel Xeon).", "optB88-vdW single point on a slab in our DFT code, with a search for lower electronic states, 2 runs (128 to 155 atoms): 63 to 801 s each on 16 vCPUs (AMD EPYC).", "RPBE single point on a slab in our DFT code, with a search for lower electronic states, 2 runs (128 to 155 atoms): 44 to 596 s each on 16 vCPUs (AMD EPYC).", "searches for saddles and their ends with a learned potential, and not DFT (155 atoms): 17 s on one shared H100.", "rev-vdW-DF2 relaxation of a held top in our DFT code, with the learned potential PET-MAD choosing the steps (155 atoms): 526 s on 16 vCPUs (AMD EPYC).", "rev-vdW-DF2 force constants of an adsorbate by finite differences in our DFT code, 5 runs (155 atoms): 1,362 to 4,487 s each on 16 vCPUs (AMD EPYC, Intel Xeon)."]}